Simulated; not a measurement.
{"title": "HF breaking the Si–N back bond (to *N) of (*N)₂(*NH)SiF, on amorphous Si₃N₄ with 4.3 NH₂ and 4.3 NH per nm², at site 2", "sort": "cleavage of a back bond", "process": "chemical etching, by neutral molecules or atoms in a vacuum, with no ions, light or solvent", "equation": "(*N)₂(*NH)SiF + HF(g) → (*N)(*NH)SiF₂ + *NH", "notation": "A star marks an atom that is bound to the rest of the solid, a dot a dangling bond, and (g) one molecule or atom in the gas.", "surface": "amorphous Si₃N₄ with 4.3 NH₂ and 4.3 NH per nm². On the reacting Si atom, F took the place of NH₂. The values are those of this slab's site 2 alone, and a glass's other sites can differ widely, even with the same formula.", "molecules": ["HF, hydrogen fluoride"], "series": [{"series": "A molecule breaks one of a surface atom's bonds (the proton's relay: none; the surface: amorphous Si₃N₄ with 4.3 NH₂ and 4.3 NH per nm²; the site: 2; the bond: to *N (a back bond); the atom's end groups: F; the atom's bonds to the solid: 3)", "what_changes": "the etchant", "here": "HF"}, {"series": "A molecule breaks one of a surface atom's bonds (the etchant: HF; the surface: amorphous Si₃N₄ with 4.3 NH₂ and 4.3 NH per nm²; the site: 2; the bond: to *N (a back bond); the atom's end groups: F; the atom's bonds to the solid: 3)", "what_changes": "the proton's relay", "here": "none"}, {"series": "A molecule breaks one of a surface atom's bonds (the etchant: HF; the proton's relay: none; the surface: amorphous Si₃N₄ with 4.3 NH₂ and 4.3 NH per nm²; the site: 2; the atom's end groups: F; the atom's bonds to the solid: 3; the kind of bond: one to the solid)", "what_changes": "the bond", "here": "to *N (a back bond)"}, {"series": "A molecule breaks one of a surface atom's bonds (the etchant: HF; the proton's relay: none; the surface: amorphous Si₃N₄ with 4.3 NH₂ and 4.3 NH per nm²; the site: 2; the bond: to *N (a back bond); the atom's bonds to the solid: 3)", "what_changes": "the atom's end groups", "here": "F"}, {"series": "A molecule breaks one of a surface atom's bonds (the etchant: HF; the proton's relay: none; the atom's end groups: F; the atom's bonds to the solid: 3; the kind of bond: one to the solid)", "what_changes": "the surface and its site, and where an atom has unlike bonds the one that breaks", "here": "amorphous Si₃N₄ with 4.3 NH₂ and 4.3 NH per nm²; site 2; (*N)₂(*NH)SiF; bond to *N (a back bond)"}, {"series": "A molecule breaks one of a surface atom's bonds (the etchant: HF; the proton's relay: none; the surface: amorphous Si₃N₄ with 4.3 NH₂ and 4.3 NH per nm²; the site: 2; the atom's end groups at first: F; the kind of bond: one to the solid; the earlier steps' gas: HF)", "what_changes": "the number of earlier steps on that atom, and where an atom has unlike bonds the one that breaks", "here": "0, (*N)₂(*NH)SiF, bond to *N (a back bond)"}], "method": {"slab": "The slab was cut from a glass that learned NEP potentials quenched from the melt, and that r²SCAN+rVV10 relaxed to zero stress. Its lower part is held, and the cut bonds there are capped with H. The learned PET-MAD-S 1.6 annealed both the glass and the slab's top, and r²SCAN+rVV10 then chose among several forms. For this record DFT relaxed all but the 39 held atoms of the slab's 103 (Si₃₁N₄₅H₂₆F), in a periodic cell of 10.73 by 10.87 Å at 87° (1.16 nm²) that is 22.5 Å high. The cell's sides and the held atoms' places were set beforehand, with our DFT code, another plane-wave PAW code.", "dft": "Plane-wave PAW DFT in VASP 6.6.1, with a cutoff of 500 eV, the Γ point alone, Gaussian smearing of 0.01 eV and a dipole correction. Each gas is one molecule in a box, at the same cutoff. The PAW datasets are VASP's F_GW_new, H_GW, N_GW_new and Si, whose projectors are applied in real space on slabs. Structures were converged on r²SCAN+rVV10's own forces, to 0.03 eV/Å unless a doubt says otherwise, by our optimiser, in which a learned potential only chooses the next point. Each energy is then a single point from a fresh start, with its total moment held at a whole number. Where a closed shell on a slab had orbitals that polarise easily, or a narrow gap, a start with opposed moments was tried too, and a triplet if that won, if the gap was narrow or, in r²SCAN+rVV10, if one atom had filled and empty levels close together. A molecule with a small gap was tried at other total moments. Other methods began from r²SCAN+rVV10's moments, and on a slab kept an open shell's total. The lowest state is given, and that search can miss a lower one. The values in HSE06-D3(BJ), rev-vdW-DF2 and RPBE are such single points on r²SCAN+rVV10's structures, and not those methods' own minima or saddles. RPBE has no dispersion term, so can put a state that dispersion binds, as it does a large adsorbed molecule, far too high. Short launches in RPBE start each run, seed its spins, and print the charges of r²SCAN+rVV10's orbitals, which they then hold still. Their energies and forces, of which VASP can warn, aren't used. HSE06's exact exchange is on VASP's coarser grid (PRECFOCK = Fast), which by an estimate puts about 1% of such cases off by 0.02 to 0.05 eV, or over 10% of a small value.", "search": "Paths were searched with the potential PET-MAD (PET-MAD-S 1.6, learned from r²SCAN without spin), with D3(BJ) added. From 2 choices of reacting atoms it relaxed 152 poses with the bonds half made, tried to climb from 2 of them to saddles, and drove the bonds from 16 other starts, and found 13 paths, repeats included. 4 of the lowest paths were then tried in DFT. The record gives one that runs downhill from the gas if there is one, and otherwise the lowest, preferring those without side reactions. Each saddle has a negative curvature in DFT, and was followed down on both sides. A lower path, or another reaction altogether, may exist. Any barrier between the gas and the path's start wasn't searched for in DFT. Beside those counts, a second search from 23 new starts, with another learned potential, offered DFT two further paths. The lowest product was also sought by a second search, from new starts. Adsorbed forms were then sought again, by 228 relaxations on PET-MAD, this time also keeping those in which a proton passes to a base. Some began on the nearby NH₂ groups, which was only tried for hydrogen halides. DFT relaxed 1 of the new forms, which gave the adsorbed complex.", "zero_point_terms": "They are harmonic, from the vibrations of 10 atoms at and around the reacting bonds, with all the others held. DFT's are from central differences of 0.03 Å, which soften the turning of an X–H, so that a free H₂'s or HF's reads up to about 200i cm⁻¹. "}, "known_errors": ["Where 17 saddles from the same search were set against experiments, mostly for small molecules on silicon and metals, r²SCAN+rVV10's energy from the gas was off by 0.38 eV on average (70% of their mean size), and too low in 16. Against seven measured activation energies of eliminations from silanes, halodisilanes and germanes in the gas, r²SCAN+rVV10 with zero-point terms was off by 0.18 eV on average (8%), and missed our mark on the changes between like reactions (0.28 eV off, or about 100% of their mean size). On those molecules ωB97M-V (7%) and CCSD(T) (5%) met our marks. The highest step of one atom's removal didn't predict the measured activation energies of eight whole etches of Si and SiO₂, and missed our mark. Three of those, all by halogens or their atoms, had a stage for which no path to a stable product was found, and the other five were off by 0.8 eV on average (about 80%). These checks, and any counts of repeated searches, are from calculations in our DFT code, another code. The quickest 26 of 28 steps that were searched afresh in both codes had the same sort of outcome, though in one a search found only a part of the path. Their r²SCAN+rVV10 barriers and other energies differed by a mean 0.018 eV (under 2%), and by at most 0.05 eV but for two reaction energies (0.13 and 0.28 eV), whose searches probably found different products. The other 2 weren't compared.", "In a random 44 steps with a whole barrier, a harder search from another seed moved that by a mean 0.04 eV (3%), and lowered no highest saddle by over 0.05 eV, but in two it found only a barrier 0.3 or 0.5 eV (5 or 48%) higher. Of eight with a partial or stray path, it lowered one by 1.05 eV (75% of those barriers' mean). Of 11 with no barrier, it gave a saddle in one. ", "Energies are electronic ones, extrapolated to no smearing, with no zero-point, thermal or entropy terms and no spin–orbit coupling. They hold for this slab and coverage, and the slab's size wasn't varied for this case.", "A lower adsorbed form may still lie nearby. "], "doubts": ["This is one patch of 1.2 nm² of one glass, whose sites differ from each other and from other patches'. Its top has tetrahedra that share an edge, which may be unusually reactive.", "Some of these results are doubtful; see the notes after them."], "reacting_bonds": {"mechanism_searched": "The reacting Si atom gains F, and the N atom from which it parts gains H.", "site_and_mechanism": "directly", "bonds_to_form": ["Si62–F104", "N56–H105"], "bonds_to_break": ["F104–H105", "Si62–N56"]}, "outcome": "Two saddles were found on the path.", "values": [{"quantity": "barrier", "definition": "The energy of saddle 1 less that of the adsorbed complex. It's the path's largest rise from a minimum to a later saddle. The path itself starts 0.41 eV above the latter, and no barrier between those two was calculated.", "eV": {"r²SCAN+rVV10": 1.43, "HSE06-D3(BJ)": 1.52, "rev-vdW-DF2": 1.45, "RPBE": 1.49}}, {"quantity": "saddle's energy from the gas", "definition": "The energy of saddle 1 less that of the reactants apart. It's negative where the saddle lies below the gas's level.", "eV": {"r²SCAN+rVV10": 0.66, "HSE06-D3(BJ)": 0.81, "rev-vdW-DF2": 0.67, "RPBE": 1.09}}, {"quantity": "reverse barrier", "definition": "The energy of saddle 1 less that of the path's end. It's the largest such rise on the way back from the path's end.", "eV": {"r²SCAN+rVV10": 2.04, "HSE06-D3(BJ)": 2.13, "rev-vdW-DF2": 1.77, "RPBE": 1.79}}, {"quantity": "adsorption energy", "definition": "The energy of the adsorbed complex less that of the reactants apart. It's negative where the gas binds, and includes a proton's move to a base. Only places near the reacting sites were searched.", "eV": {"r²SCAN+rVV10": -0.78, "HSE06-D3(BJ)": -0.71, "rev-vdW-DF2": -0.78, "RPBE": -0.4}}, {"quantity": "reaction energy", "definition": "The energy of the path's end less that of the reactants apart. It's negative where the step releases energy. The product is the minimum in which this path ends, and may not be the lowest.", "eV": {"r²SCAN+rVV10": -1.39, "HSE06-D3(BJ)": -1.32, "rev-vdW-DF2": -1.1, "RPBE": -0.69}}, {"quantity": "reaction energy to the lowest product found", "definition": "The same equation's energy, to the lowest product of a separate search over sites and conformers, which a learned potential proposed and DFT relaxed. No path to that product was calculated. This case's series take this value. Its route or site: directly. In it N48 is bonded to H105, Si31 and Si61; Si62 is bonded to F103, F104, N56 and N68; F104 is bonded to Si62; H105 is bonded to N48.", "eV": {"r²SCAN+rVV10": -2.25, "HSE06-D3(BJ)": -2.11, "rev-vdW-DF2": -1.89, "RPBE": -1.71}, "agreement": "The slab's 3 methods with dispersion agree on the sign, and span 0.36 eV, or 16% of r²SCAN+rVV10's value. RPBE, without dispersion, has the same sign as r²SCAN+rVV10."}], "notes": ["In the adsorbed complex a proton is already shared or has passed to a base, and no other bond has changed. That is the lowest state found before the highest saddle."], "states": {"about": "All of these are r²SCAN+rVV10's, unless a key names another method. An atom's number is its place in the cell, and a bonded neighbour is any atom within about 1.3 times the sum of the covalent radii, which at a saddle can be a mere contact. Energies count from the surface before the step, with any arriving gas far away. An imaginary wavenumber is from DFT's curvature along a direction that the optimiser's model gave, so its size is roughly a lower limit. Stiff vibrations are the harmonic ones above 1300 cm⁻¹, of the atoms around the reacting bonds alone. A slab's gap and edges are those of the whole thin slab at its k-points, surface states and underside included, so they aren't the material's own. Where a molecule has no bound empty level, its LUMO is a state of its box. The dipole is the whole cell's, and is positive where its positive end is on top. Bader's charges are from VASP's smooth valence density, in basins that critic2 found, and in tests lay up to 0.23 e from those of our DFT code (about 6% of Si's, and 10% of H's). ", "in_order": [{"state": "the surface before the step", "is": "a minimum", "lengths_Å": {"Si62–N56": 1.78}, "stiff_vibrations_per_cm": [3567], "bonded_neighbours_Å": {"N56": "Si60 1.71, Si51 1.72, Si62 1.78", "Si62": "F103 1.61, N68 1.70, N56 1.78, N48 1.82"}, "bader_charges_e": {"N56": -2.31, "Si62": 3.11}, "gap_eV": {"r²SCAN+rVV10": 3.86, "HSE06-D3(BJ)": 4.58}, "band_edges_from_the_vacuum_eV": {"r²SCAN+rVV10": {"highest_filled": -4.75, "lowest_empty": -0.89}, "HSE06-D3(BJ)": {"highest_filled": -5.38, "lowest_empty": -0.8}}, "dipole_e_Å": 0.33}, {"state": "the arriving gas", "is": "a molecule of HF", "lengths_Å": {"F104–H105": 0.92}, "stiff_vibrations_per_cm": [4055], "bonded_neighbours_Å": {"F104": "H105 0.92", "H105": "F104 0.92"}, "bader_charges_e": {"F104": -0.77, "H105": 0.77}, "homo_lumo_gap_eV": {"r²SCAN+rVV10": 9.72, "HSE06-D3(BJ)": 10.73}}, {"state": "the adsorbed complex", "is": "a minimum off the path, the lowest that was found before the step's heavy atoms react, which may lie at another site", "energy_eV": -0.78, "lengths_Å": {"F104–H105": 1.3, "H105–N91": 1.15, "F104–H89": 1.63}, "stiff_vibrations_per_cm": [1409, 1563, 3552], "bonded_neighbours_Å": {"H89": "N65 1.04", "N91": "H92 1.02, H93 1.05, H105 1.15, Si61 1.80", "F104": "none", "H105": "N91 1.15"}, "bader_charges_e": {"H89": 0.55, "N91": -1.64, "F104": -0.8, "H105": 0.6, "sum over the atoms from the gas": -0.2}, "gap_eV": {"r²SCAN+rVV10": 3.83, "HSE06-D3(BJ)": 4.71}, "dipole_e_Å": -0.03, "other_bonds_since_the_reactants": "N91–H105 formed"}, {"state": "the path's start", "is": "a minimum", "energy_eV": -0.37, "lengths_Å": {"Si62–F104": 3.25, "N56–H105": 2.1, "F104–H105": 0.94, "Si62–N56": 1.81}}, {"state": "saddle 1", "is": "a saddle", "energy_eV": 0.66, "lengths_Å": {"Si62–F104": 2.12, "N56–H105": 1.15, "F104–H105": 1.34, "Si62–N56": 1.95}, "angles_deg": {"H105–F104–Si62": 68, "N56–Si62–F104": 69, "F104–H105–N56": 139, "Si62–N56–H105": 78}, "imaginary_wavenumber_per_cm": 444, "stiff_vibrations_per_cm": [1377, 1952, 3556], "bonded_neighbours_Å": {"N56": "H105 1.15, Si51 1.76, Si60 1.76, Si62 1.95", "Si62": "F103 1.61, F104 2.12, N68 1.69, N48 1.87, N56 1.95", "F104": "Si62 2.12", "H105": "N56 1.15"}, "bader_charges_e": {"N56": -2.16, "Si62": 3.09, "F104": -0.8, "H105": 0.58, "sum over the atoms from the gas": -0.22}, "gap_eV": {"r²SCAN+rVV10": 3.96, "HSE06-D3(BJ)": 4.76}, "dipole_e_Å": 0.09}, {"state": "intermediate 1", "is": "a minimum", "energy_eV": 0.23, "lengths_Å": {"Si62–F104": 1.7, "N56–H105": 1.03, "F104–H105": 2.04, "Si62–N56": 2.09}}, {"state": "saddle 2", "is": "a saddle", "energy_eV": 0.23, "lengths_Å": {"Si62–F104": 1.69, "N56–H105": 1.03, "F104–H105": 2.05, "Si62–N56": 2.12}, "angles_deg": {"H105–F104–Si62": 76, "N56–Si62–F104": 83, "F104–H105–N56": 107, "Si62–N56–H105": 88}, "stiff_vibrations_per_cm": [3313, 3558], "bonded_neighbours_Å": {"N56": "H105 1.03, Si60 1.79, Si51 1.80, Si62 2.12", "Si62": "F103 1.65, F104 1.69, N68 1.70, N48 1.94, N56 2.12", "F104": "Si62 1.69", "H105": "N56 1.03"}, "bader_charges_e": {"N56": -2.01, "Si62": 3.11, "F104": -0.86, "H105": 0.49, "sum over the atoms from the gas": -0.38}, "gap_eV": {"r²SCAN+rVV10": 3.94, "HSE06-D3(BJ)": 4.66}, "dipole_e_Å": 0.22}, {"state": "the path's end", "is": "a minimum", "energy_eV": -1.39, "lengths_Å": {"Si62–F104": 1.66, "N56–H105": 1.02, "F104–H105": 2.03, "Si62–N56": 3.14}, "stiff_vibrations_per_cm": [3443, 3518], "bonded_neighbours_Å": {"N56": "H105 1.02, Si60 1.67, Si51 1.69", "Si62": "F104 1.66, F103 1.69, N68 1.73, N91 1.83, N48 1.86", "F104": "Si62 1.66", "H105": "N56 1.02"}, "bader_charges_e": {"N56": -2.02, "Si62": 3.18, "F104": -0.86, "H105": 0.48, "sum over the atoms from the gas": -0.38}, "gap_eV": {"r²SCAN+rVV10": 3.96, "HSE06-D3(BJ)": 4.59}, "dipole_e_Å": 0.32, "other_bonds_since_the_reactants": "Si62–N91 formed"}]}, "structures": {"about": "Positions in Å of the reacting groups and the atoms that hold them, with the vacuum along +z. The minima and saddles are r²SCAN+rVV10's. The slab is periodic in its plane, so two bonded atoms may be printed a cell apart.", "the path's start": "N48 7.77 2.45 11.42; Si51 3.63 2.46 11.64; N56 4.72 1.27 12.27; Si60 3.76 -0.16 12.25; Si62 6.45 1.74 12.44; N68 7.37 0.39 12.90; N91 8.94 3.30 13.86; F103 6.27 2.76 13.68; F104 4.99 0.62 15.11; H105 4.72 1.11 14.36", "saddle 1": "N48 7.81 2.43 11.44; Si51 3.59 2.49 11.63; N56 4.67 1.30 12.36; Si60 3.73 -0.19 12.26; Si62 6.55 1.77 12.65; N68 7.49 0.40 12.91; N91 9.01 3.30 13.88; F103 6.37 3.15 13.47; F104 5.66 1.14 14.47; H105 4.74 1.33 13.51", "saddle 2": "N48 7.87 2.45 11.47; Si51 3.58 2.49 11.62; N56 4.65 1.32 12.47; Si60 3.73 -0.19 12.29; Si62 6.67 1.85 12.88; N68 7.52 0.39 12.88; N91 9.04 3.23 13.91; F103 6.42 3.44 13.28; F104 6.21 1.55 14.48; H105 4.43 1.56 13.46", "the path's end": "N48 8.09 2.52 11.41; Si51 3.60 2.45 11.64; N56 4.51 1.21 12.35; Si60 3.65 -0.23 12.30; Si62 7.37 2.24 13.11; N68 7.57 0.54 12.88; N91 8.97 2.80 13.79; F103 6.77 3.82 13.11; F104 6.42 2.00 14.44; H105 4.84 1.46 13.28"}, "notes_on_the_results": {"doubts": ["The path's start lies 0.41 eV above the adsorbed complex. No path up to it was converged, so a higher saddle may lie there."]}, "run_times": ["r²SCAN+rVV10 relaxation in VASP, with the learned potential PET-MAD choosing the steps (103 atoms): 428 s on 16 vCPUs (AMD EPYC).", "r²SCAN+rVV10 single point in VASP, after a rough start in RPBE, 15 runs (103 to 105 atoms): 136 to 248 s each on 32 vCPUs (AMD EPYC, Intel Xeon).", "search for the lowest product with the learned potential PET-MAD and D3(BJ) (105 atoms): 506 s on 16 vCPUs (AMD EPYC).", "search for the step's paths with the learned potential PET-MAD and D3(BJ) (105 atoms): 2,343 s on 16 vCPUs (AMD EPYC).", "starts for a second search with the learned potential PET-MAD and D3(BJ) (105 atoms): 338 s on 8 vCPUs (AMD EPYC).", "searches for saddles and their ends with a learned potential, and not DFT (105 atoms): 104 s on one shared H100.", "single points on a second search's paths with the learned potential PET-MAD and D3(BJ) (105 atoms): 141 s on 4 vCPUs (Intel Xeon).", "r²SCAN+rVV10 relaxation in VASP, with the learned potential PET-MAD choosing the steps, 10 runs (103 to 105 atoms): 172 to 703 s each on 32 vCPUs (AMD EPYC, Intel Xeon).", "r²SCAN+rVV10 relaxation of a molecule in VASP, with the learned potential PET-MAD choosing the steps (2 atoms): 112 s on 8 vCPUs (AMD EPYC).", "r²SCAN+rVV10 single point of a molecule in VASP, after a rough start in RPBE (2 atoms): 94 s on 8 vCPUs (AMD EPYC).", "r²SCAN+rVV10 search for saddles and their ends in VASP, with the learned potential PET-MAD choosing the steps (105 atoms): 3,859 s on 32 vCPUs (AMD EPYC).", "first guesses at the step's saddles with the learned potential PET-MAD and D3(BJ) (105 atoms): 354 s on 16 vCPUs (AMD EPYC).", "relaxations with a learned potential, and not DFT (105 atoms): 35 s on one shared H100.", "checks of the proposed structures with the learned potential PET-MAD and D3(BJ) (105 atoms): 28 s on 8 vCPUs (AMD EPYC).", "rev-vdW-DF2 single point in VASP, after a rough start in RPBE, 7 runs (103 to 105 atoms): 96 to 151 s each on 16 vCPUs (AMD EPYC, Intel Xeon).", "RPBE single point in VASP, after a rough start in RPBE, 7 runs (103 to 105 atoms): 78 to 160 s each on 16 vCPUs (AMD EPYC, Intel Xeon).", "HSE06-D3(BJ) single point in VASP, after a rough start in RPBE, 7 runs (103 to 105 atoms): 153 to 221 s each on 32 vCPUs (AMD EPYC, Intel Xeon).", "rev-vdW-DF2 single point of a molecule in VASP, after a rough start in RPBE (2 atoms): 34 s on 8 vCPUs (AMD EPYC).", "RPBE single point of a molecule in VASP, after a rough start in RPBE (2 atoms): 20 s on 8 vCPUs (AMD EPYC).", "HSE06-D3(BJ) single point of a molecule in VASP, after a rough start in RPBE (2 atoms): 30 s on 8 vCPUs (AMD EPYC).", "r²SCAN+rVV10 force constants by finite differences in VASP, 6 runs (103 to 105 atoms): 1,705 to 3,218 s each on 32 vCPUs (AMD EPYC).", "r²SCAN+rVV10 force constants by finite differences in VASP (2 atoms): 263 s on 8 vCPUs (AMD EPYC).", "search for adsorbed complexes with the learned potential PET-MAD and D3(BJ), 2 runs (105 atoms): 839 to 1,125 s each on 16 vCPUs (AMD EPYC)."]}